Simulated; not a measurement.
{"material": "amorphous Ca₂Y₂O₅ on GaN", "family": "amorphous insulators on GaN and silicon carbide", "design": {"channel": "GaN", "host": "Y", "guest": "Ca", "share": 0.5, "nitrogen": 0}, "what": "one periodic stack of amorphous Ca₂Y₂O₅ and GaN(0001), with two interfaces", "formula": "Ca24Ga120Y24H18N120O69", "method": "Quenched from the melt with the learned potential PET-MAD, and partly relaxed in r²SCAN with the channel's inner planes held. The barriers use this stack's line-up, HSE06 edges for the channel, and dielectric-dependent PBE0 edges for the vibrating glass. The channel is two mirrored halves, whose backs are capped with hydrogen and face each other across a gap.", "check_against_measurements": {"summary": "Barriers for holes were compared with 18 photoemission values from three groups, mostly of simple oxides on GaN. A change of insulator within one group's values was 0.63 eV off, against 1.03 eV for predicting no change, but among the metal oxides alone it was hardly better than predicting no change. Barriers for electrons failed the same check (1.6 eV off, no better than no change), and oxynitrides, the interface's own dipole and the other properties are unchecked.", "properties": {"barrier for holes": {"bar": "missed, with an error in a change of 0.63 eV, where 0.5 was allowed and predicting no change gives 1.03", "least_change_taken_as_resolved": "0.65 eV"}}, "failed": {"barrier for electrons": "an error in a change of 1.63 eV, against a bar of 0.50 and 1.60 for predicting no change"}}, "known_limit": "Against 12 measured cases on GaN and SiC, ten of this method's conduction edges were within about 0.8 eV, as often high as low. MgO's was about 3 eV too low, and that of an oxide of Al and Ti 1.5 eV too high. So a change in the barrier for electrons between insulators was no better than predicting none.", "caveats": ["By our own rule, a cell is partly crystallised if its cations' strongest Bragg peak is over half a perfect crystal's. Glassy ones have 0.15 to 0.4 of it, and some lie between.", "The hybrid's gaps of these glasses can miss those of real films by about 2 eV either way. Silica's is 9.9 eV against a measured 8.9 (Afanas'ev and Stesmans, 2000), and MgO's barriers on GaN are 2.3 eV for holes and 0.1 for electrons, against a measured 1.2 and 2.8 (Supardan and colleagues, 2019)."], "quench_ps": 13.8, "partly_crystallised": false, "strongest_bragg_peak_of_the_cations": 0.469, "barriers_ev": {"electrons": 1.088, "holes": 1.086}, "r2scan_gap_at_one_k_point_ev": 2.34, "largest_force_left_ev_angstrom": 0.119, "structure_from_learned_potential": {"lattice_angstrom": [[9.567, 5.524, 0.0], [-9.567, 5.524, 0.0], [0.0, 0.0, 48.119]], "sites_fractional": [["Ga", 0.007, 0.4986, 0.5844], ["Ga", 0.1629, 0.8296, 0.5835], ["Ga", 0.0037, 0.0059, 0.5848], ["Ga", 0.1661, 0.3303, 0.583], ["Ga", 0.3392, 0.6758, 0.5831], ["Ga", 0.3316, 0.1604, 0.5845], ["Ga", 0.4984, 0.4993, 0.5738], ["Ga", 0.6692, 0.8295, 0.5828], ["Ga", 0.5012, 0.006, 0.5848], ["Ga", 0.6666, 0.3398, 0.5841], ["Ga", 0.8352, 0.6657, 0.5851], ["Ga", 0.8264, 0.1729, 0.5833], ["N", 0.1694, 0.6667, 0.5695], ["N", 0.3323, 0.9956, 0.5701], ["N", 0.1706, 0.1677, 0.5696], ["N", 0.3319, 0.503, 0.5696], ["N", 0.5064, 0.8409, 0.5702], ["N", 0.4958, 0.3302, 0.5692], ["N", 0.6699, 0.6636, 0.5685], ["N", 0.8328, 0.0039, 0.5712], ["N", 0.6606, 0.1711, 0.5696], ["N", 0.8389, 0.5014, 0.5709], ["N", 0.997, 0.8347, 0.5706], ["N", 0.0005, 0.3309, 0.5696], ["Ga", 0.1665, 0.6667, 0.5293], ["Ga", 0.3334, 0.9989, 0.5296], ["Ga", 0.1672, 0.1663, 0.5294], ["Ga", 0.3304, 0.5003, 0.5282], ["Ga", 0.501, 0.8352, 0.5295], ["Ga", 0.4994, 0.3299, 0.5283], ["Ga", 0.6699, 0.6686, 0.5279], ["Ga", 0.8342, 0.0014, 0.53], ["Ga", 0.6655, 0.1666, 0.5293], ["Ga", 0.8345, 0.5004, 0.53], ["Ga", 0.9997, 0.8339, 0.5299], ["Ga", 0.9996, 0.3331, 0.5293], ["N", 0.0, 0.5, 0.5158], ["N", 0.1667, 0.8333, 0.5158], ["N", 0.0, 0.0, 0.5158], ["N", 0.1667, 0.3333, 0.5158], ["N", 0.3333, 0.6667, 0.5158], ["N", 0.3333, 0.1667, 0.5158], ["N", 0.5, 0.5, 0.5158], ["N", 0.6667, 0.8333, 0.5158], ["N", 0.5, 0.0, 0.5158], ["N", 0.6667, 0.3333, 0.5158], ["N", 0.8333, 0.6667, 0.5158], ["N", 0.8333, 0.1667, 0.5158], ["Ga", 0.0, 0.5, 0.4751], ["Ga", 0.1667, 0.8333, 0.4751], ["Ga", 0.0, 0.0, 0.4751], ["Ga", 0.1667, 0.3333, 0.4751], ["Ga", 0.3333, 0.6667, 0.4751], ["Ga", 0.3333, 0.1667, 0.4751], ["Ga", 0.5, 0.5, 0.4751], ["Ga", 0.6667, 0.8333, 0.4751], ["Ga", 0.5, 0.0, 0.4751], ["Ga", 0.6667, 0.3333, 0.4751], ["Ga", 0.8333, 0.6667, 0.4751], ["Ga", 0.8333, 0.1667, 0.4751], ["N", 0.1667, 0.6667, 0.4618], ["N", 0.3333, 1.0, 0.4618], ["N", 0.1667, 0.1667, 0.4618], ["N", 0.3333, 0.5, 0.4618], ["N", 0.5, 0.8333, 0.4618], ["N", 0.5, 0.3333, 0.4618], ["N", 0.6667, 0.6667, 0.4618], ["N", 0.8333, 1.0, 0.4618], ["N", 0.6667, 0.1667, 0.4618], ["N", 0.8333, 0.5, 0.4618], ["N", 0.0, 0.8333, 0.4618], ["N", 1.0, 0.3333, 0.4618], ["Ga", 0.1667, 0.6667, 0.4212], ["Ga", 0.3333, 1.0, 0.4212], ["Ga", 0.1667, 0.1667, 0.4212], ["Ga", 0.3333, 0.5, 0.4212], ["Ga", 0.5, 0.8333, 0.4212], ["Ga", 0.5, 0.3333, 0.4212], ["Ga", 0.6667, 0.6667, 0.4212], ["Ga", 0.8333, 1.0, 0.4212], ["Ga", 0.6667, 0.1667, 0.4212], ["Ga", 0.8333, 0.5, 0.4212], ["Ga", 0.0, 0.8333, 0.4212], ["Ga", 1.0, 0.3333, 0.4212], ["N", 0.0, 0.5, 0.4079], ["N", 0.1667, 0.8333, 0.4079], ["N", 0.0, 0.0, 0.4079], ["N", 0.1667, 0.3333, 0.4079], ["N", 0.3333, 0.6667, 0.4079], ["N", 0.3333, 0.1667, 0.4079], ["N", 0.5, 0.5, 0.4079], ["N", 0.6667, 0.8333, 0.4079], ["N", 0.5, 0.0, 0.4079], ["N", 0.6667, 0.3333, 0.4079], ["N", 0.8333, 0.6667, 0.4079], ["N", 0.8333, 0.1667, 0.4079], ["Ga", 0.0, 0.5, 0.3672], ["Ga", 0.1667, 0.8333, 0.3672], ["Ga", 0.0, 0.0, 0.3672], ["Ga", 0.1667, 0.3333, 0.3672], ["Ga", 0.3333, 0.6667, 0.3672], ["Ga", 0.3333, 0.1667, 0.3672], ["Ga", 0.5, 0.5, 0.3672], ["Ga", 0.6667, 0.8333, 0.3672], ["Ga", 0.5, 0.0, 0.3672], ["Ga", 0.6667, 0.3333, 0.3672], ["Ga", 0.8333, 0.6667, 0.3672], ["Ga", 0.8333, 0.1667, 0.3672], ["N", 0.1667, 0.6667, 0.3539], ["N", 0.3333, 1.0, 0.3539], ["N", 0.1667, 0.1667, 0.3539], ["N", 0.3333, 0.5, 0.3539], ["N", 0.5, 0.8333, 0.3539], ["N", 0.5, 0.3333, 0.3539], ["N", 0.6667, 0.6667, 0.3539], ["N", 0.8333, 1.0, 0.3539], ["N", 0.6667, 0.1667, 0.3539], ["N", 0.8333, 0.5, 0.3539], ["N", 0.0, 0.8333, 0.3539], ["N", 1.0, 0.3333, 0.3539], ["H", 0.3333, 1.0, 0.3327], ["H", 0.1667, 0.1667, 0.3327], ["H", 0.3333, 0.5, 0.3327], ["H", 0.5, 0.8333, 0.3327], ["H", 0.6667, 0.6667, 0.3327], ["H", 0.6667, 0.1667, 0.3327], ["H", 0.8333, 0.5, 0.3327], ["H", 0.0, 0.8333, 0.3327], ["H", 1.0, 0.3333, 0.3327], ["Ga", 0.9854, 0.4809, 0.9974], ["Ga", 0.1713, 0.8317, 0.0069], ["Ga", 0.9999, 0.005, 0.0081], ["Ga", 0.1747, 0.3424, 0.9984], ["Ga", 0.3302, 0.6751, 0.9997], ["Ga", 0.3275, 0.1523, 0.9987], ["Ga", 0.4961, 0.4991, 0.0002], ["Ga", 0.6657, 0.8217, 0.9989], ["Ga", 0.5195, 0.0076, 0.9975], ["Ga", 0.662, 0.3427, 0.9997], ["Ga", 0.8443, 0.6686, 0.9991], ["Ga", 0.8419, 0.1638, 0.9969], ["N", 0.1534, 0.6562, 0.0133], ["N", 0.3432, 0.9952, 0.0134], ["N", 0.1695, 0.1706, 0.0131], ["N", 0.3337, 0.5088, 0.0138], ["N", 0.5055, 0.836, 0.0125], ["N", 0.4875, 0.3255, 0.0134], ["N", 0.6724, 0.6603, 0.0133], ["N", 0.8278, 0.9933, 0.0141], ["N", 0.6785, 0.1772, 0.0117], ["N", 0.8343, 0.5006, 0.0135], ["N", 0.0067, 0.8394, 0.0143], ["N", 0.0035, 0.3283, 0.0129], ["Ga", 0.1647, 0.6624, 0.0543], ["Ga", 0.3372, 0.0016, 0.0544], ["Ga", 0.1698, 0.1704, 0.0544], ["Ga", 0.3335, 0.5012, 0.0538], ["Ga", 0.5008, 0.8341, 0.0532], ["Ga", 0.499, 0.3329, 0.0536], ["Ga", 0.6672, 0.6657, 0.0536], ["Ga", 0.8298, 0.9995, 0.0547], ["Ga", 0.669, 0.1688, 0.0528], ["Ga", 0.8338, 0.4997, 0.0536], ["Ga", 0.999, 0.8319, 0.0557], ["Ga", 0.0003, 0.3325, 0.0532], ["N", 0.0, 0.5, 0.0673], ["N", 0.1667, 0.8333, 0.0673], ["N", 0.0, 0.0, 0.0673], ["N", 0.1667, 0.3333, 0.0673], ["N", 0.3333, 0.6667, 0.0673], ["N", 0.3333, 0.1667, 0.0673], ["N", 0.5, 0.5, 0.0673], ["N", 0.6667, 0.8333, 0.0673], ["N", 0.5, 0.0, 0.0673], ["N", 0.6667, 0.3333, 0.0673], ["N", 0.8333, 0.6667, 0.0673], ["N", 0.8333, 0.1667, 0.0673], ["Ga", 0.0, 0.5, 0.1079], ["Ga", 0.1667, 0.8333, 0.1079], ["Ga", 0.0, 0.0, 0.1079], ["Ga", 0.1667, 0.3333, 0.1079], ["Ga", 0.3333, 0.6667, 0.1079], ["Ga", 0.3333, 0.1667, 0.1079], ["Ga", 0.5, 0.5, 0.1079], ["Ga", 0.6667, 0.8333, 0.1079], ["Ga", 0.5, 0.0, 0.1079], ["Ga", 0.6667, 0.3333, 0.1079], ["Ga", 0.8333, 0.6667, 0.1079], ["Ga", 0.8333, 0.1667, 0.1079], ["N", 0.1667, 0.6667, 0.1213], ["N", 0.3333, 1.0, 0.1213], ["N", 0.1667, 0.1667, 0.1213], ["N", 0.3333, 0.5, 0.1213], ["N", 0.5, 0.8333, 0.1213], ["N", 0.5, 0.3333, 0.1213], ["N", 0.6667, 0.6667, 0.1213], ["N", 0.8333, 1.0, 0.1213], ["N", 0.6667, 0.1667, 0.1213], ["N", 0.8333, 0.5, 0.1213], ["N", 0.0, 0.8333, 0.1213], ["N", 1.0, 0.3333, 0.1213], ["Ga", 0.1667, 0.6667, 0.1619], ["Ga", 0.3333, 1.0, 0.1619], ["Ga", 0.1667, 0.1667, 0.1619], ["Ga", 0.3333, 0.5, 0.1619], ["Ga", 0.5, 0.8333, 0.1619], ["Ga", 0.5, 0.3333, 0.1619], ["Ga", 0.6667, 0.6667, 0.1619], ["Ga", 0.8333, 1.0, 0.1619], ["Ga", 0.6667, 0.1667, 0.1619], ["Ga", 0.8333, 0.5, 0.1619], ["Ga", 0.0, 0.8333, 0.1619], ["Ga", 1.0, 0.3333, 0.1619], ["N", 0.0, 0.5, 0.1752], ["N", 0.1667, 0.8333, 0.1752], ["N", 0.0, 0.0, 0.1752], ["N", 0.1667, 0.3333, 0.1752], ["N", 0.3333, 0.6667, 0.1752], ["N", 0.3333, 0.1667, 0.1752], ["N", 0.5, 0.5, 0.1752], ["N", 0.6667, 0.8333, 0.1752], ["N", 0.5, 0.0, 0.1752], ["N", 0.6667, 0.3333, 0.1752], ["N", 0.8333, 0.6667, 0.1752], ["N", 0.8333, 0.1667, 0.1752], ["Ga", 0.0, 0.5, 0.2159], ["Ga", 0.1667, 0.8333, 0.2159], ["Ga", 0.0, 0.0, 0.2159], ["Ga", 0.1667, 0.3333, 0.2159], ["Ga", 0.3333, 0.6667, 0.2159], ["Ga", 0.3333, 0.1667, 0.2159], ["Ga", 0.5, 0.5, 0.2159], ["Ga", 0.6667, 0.8333, 0.2159], ["Ga", 0.5, 0.0, 0.2159], ["Ga", 0.6667, 0.3333, 0.2159], ["Ga", 0.8333, 0.6667, 0.2159], ["Ga", 0.8333, 0.1667, 0.2159], ["N", 0.1667, 0.6667, 0.2292], ["N", 0.3333, 1.0, 0.2292], ["N", 0.1667, 0.1667, 0.2292], ["N", 0.3333, 0.5, 0.2292], ["N", 0.5, 0.8333, 0.2292], ["N", 0.5, 0.3333, 0.2292], ["N", 0.6667, 0.6667, 0.2292], ["N", 0.8333, 1.0, 0.2292], ["N", 0.6667, 0.1667, 0.2292], ["N", 0.8333, 0.5, 0.2292], ["N", 0.0, 0.8333, 0.2292], ["N", 1.0, 0.3333, 0.2292], ["H", 0.3333, 1.0, 0.2504], ["H", 0.1667, 0.1667, 0.2504], ["H", 0.3333, 0.5, 0.2504], ["H", 0.5, 0.8333, 0.2504], ["H", 0.6667, 0.6667, 0.2504], ["H", 0.6667, 0.1667, 0.2504], ["H", 0.8333, 0.5, 0.2504], ["H", 0.0, 0.8333, 0.2504], ["H", 1.0, 0.3333, 0.2504], ["Ca", 0.6914, 0.9576, 0.9341], ["Y", 0.1739, 0.699, 0.7056], ["O", 0.674, 0.7966, 0.9618], ["Y", 0.3021, 0.9544, 0.6484], ["O", 0.3895, 0.8331, 0.6768], ["O", 0.5037, 0.518, 0.9097], ["O", 0.6545, 0.4082, 0.6771], ["O", 0.1369, 0.8481, 0.913], ["Y", 0.6712, 0.2345, 0.6499], ["Y", 0.1763, 0.9074, 0.8232], ["O", 0.3032, 0.5976, 0.7329], ["O", 0.0157, 0.0342, 0.6223], ["O", 0.5209, 0.7181, 0.7833], ["O", 0.1773, 0.3349, 0.6214], ["O", 0.8579, 0.9983, 0.7904], ["O", 0.7288, 0.1869, 0.6939], ["Ca", 0.509, 0.8509, 0.8204], ["O", 0.5106, 0.0167, 0.6256], ["O", 0.7854, 0.6788, 0.7652], ["O", 0.349, 0.1154, 0.6825], ["Ca", 0.0119, 0.5305, 0.8151], ["O", 0.127, 0.1468, 0.9157], ["O", 0.4971, 0.9873, 0.7826], ["Y", 0.6961, 0.2715, 0.9365], ["Y", 0.029, 0.2791, 0.9312], ["O", 0.298, 0.8888, 0.7347], ["O", 0.2628, 0.2431, 0.7365], ["O", 0.8006, 0.7966, 0.9098], ["O", 0.3129, 0.9241, 0.8598], ["O", 0.7879, 0.473, 0.908], ["Ca", 0.5014, 0.6639, 0.7034], ["O", 0.555, 0.5223, 0.7303], ["Y", 0.3687, 0.0781, 0.7663], ["O", 0.3367, 0.1355, 0.6218], ["Y", 0.2215, 0.5191, 0.6442], ["Ca", 0.8564, 0.3522, 0.7306], ["O", 0.4566, 0.8022, 0.9102], ["O", 0.3043, 0.7188, 0.9638], ["O", 0.1098, 0.5072, 0.6822], ["O", 0.0759, 0.8055, 0.6815], ["O", 0.816, 0.4036, 0.7816], ["Ca", 0.9873, 0.634, 0.6456], ["O", 0.062, 0.9803, 0.8517], ["O", 0.9373, 0.42, 0.9608], ["O", 0.2021, 0.3655, 0.9605], ["O", 0.523, 0.4364, 0.7941], ["Y", 0.9363, 0.1058, 0.8302], ["O", 0.8777, 0.1263, 0.9613], ["Ca", 0.7177, 0.6381, 0.8134], ["Y", 0.6591, 0.4429, 0.763], ["Y", 0.0579, 0.1238, 0.7647], ["O", 0.5668, 0.047, 0.9599], ["O", 0.3837, 0.4432, 0.6719], ["O", 0.6426, 0.3667, 0.6209], ["Y", 0.8832, 0.3782, 0.8742], ["Y", 0.3709, 0.7788, 0.7633], ["O", 0.9667, 0.6031, 0.7299], ["O", 0.034, 0.5997, 0.8621], ["Ca", 0.9125, 0.7306, 0.8736], ["Y", 0.3568, 0.5951, 0.9364], ["Ca", 0.5795, 0.7084, 0.8805], ["O", 0.282, 0.0877, 0.963], ["O", 0.8204, 0.2106, 0.9069], ["Y", 0.8349, 0.0546, 0.7041], ["Y", 0.4647, 0.3234, 0.705], ["O", 0.9006, 0.7027, 0.9621], ["O", 0.128, 0.2317, 0.8035], ["O", 0.366, 0.2651, 0.8668], ["O", 0.6598, 0.7811, 0.6194], ["O", 0.9681, 0.2309, 0.7354], ["O", 0.0598, 0.1523, 0.6827], ["O", 0.3451, 0.1054, 0.809], ["O", 0.3696, 0.6925, 0.621], ["Ca", 0.9547, 0.1773, 0.6421], ["O", 0.4783, 0.5153, 0.9631], ["Ca", 0.0045, 0.9218, 0.9366], ["Y", 0.7236, 0.842, 0.7606], ["O", 0.0417, 0.5006, 0.6217], ["Ca", 0.3567, 0.9442, 0.9384], ["Ca", 0.3383, 0.2895, 0.8225], ["O", 0.6935, 0.0216, 0.8413], ["Ca", 0.8573, 0.8551, 0.6462], ["O", 0.93, 0.3037, 0.8349], ["Ca", 0.5536, 0.0693, 0.8731], ["Ca", 0.3928, 0.488, 0.7636], ["Ca", 0.1636, 0.3588, 0.709], ["Ca", 0.5125, 0.0201, 0.7109], ["O", 0.4953, 0.1754, 0.9104], ["O", 0.6192, 0.8903, 0.7262], ["O", 0.4024, 0.6923, 0.8531], ["Y", 0.5566, 0.8634, 0.6444], ["O", 0.9088, 0.9228, 0.7281], ["Y", 0.2243, 0.0674, 0.8845], ["O", 0.6754, 0.2922, 0.8555], ["Y", 0.0105, 0.7385, 0.7688], ["Y", 0.5789, 0.3978, 0.8802], ["Y", 0.6865, 0.6152, 0.9405], ["Ca", 0.0148, 0.6095, 0.9336], ["Ca", 0.707, 0.2102, 0.813], ["O", 0.9541, 0.7156, 0.8139], ["O", 0.1537, 0.5141, 0.9119], ["Ca", 0.3582, 0.2925, 0.9395], ["O", 0.8034, 0.2104, 0.62], ["O", 0.6863, 0.6038, 0.8579], ["Y", 0.2576, 0.7115, 0.8783], ["O", 0.7642, 0.9891, 0.6619], ["O", 0.1479, 0.8104, 0.6212], ["O", 0.1922, 0.7276, 0.7916], ["O", 0.6415, 0.3897, 0.9637], ["O", 0.691, 0.6969, 0.6768], ["Ca", 0.8237, 0.6847, 0.7105], ["Y", 0.6146, 0.5267, 0.6466], ["Ca", 0.1358, 0.0123, 0.7073], ["O", 0.8227, 0.6568, 0.6237], ["O", 0.5468, 0.2418, 0.7389], ["O", 0.13, 0.964, 0.7707], ["Ca", 0.2378, 0.2126, 0.6495]]}, "structure_after_r2scan": {"lattice_angstrom": [[9.567, 5.524, 0.0], [-9.567, 5.524, 0.0], [0.0, 0.0, 48.119]], "sites_fractional": [["Ga", 0.0066, 0.4978, 0.5846], ["Ga", 0.1615, 0.8275, 0.5831], ["Ga", 0.0021, 0.0057, 0.5846], ["Ga", 0.1661, 0.3304, 0.5837], ["Ga", 0.338, 0.67, 0.5826], ["Ga", 0.3304, 0.1575, 0.5849], ["Ga", 0.4969, 0.4983, 0.574], ["Ga", 0.6692, 0.8319, 0.5813], ["Ga", 0.4975, 0.9996, 0.5847], ["Ga", 0.6653, 0.3393, 0.5845], ["Ga", 0.8325, 0.6658, 0.5856], ["Ga", 0.8251, 0.1716, 0.5822], ["N", 0.1692, 0.665, 0.5694], ["N", 0.3309, 0.9937, 0.57], ["N", 0.1706, 0.1675, 0.57], ["N", 0.33, 0.4991, 0.5689], ["N", 0.5035, 0.8377, 0.5697], ["N", 0.4948, 0.329, 0.5696], ["N", 0.6682, 0.6626, 0.5684], ["N", 0.8335, 0.0051, 0.5701], ["N", 0.6567, 0.1686, 0.5696], ["N", 0.8376, 0.5014, 0.5714], ["N", 0.9953, 0.8338, 0.5708], ["N", 0.0004, 0.3309, 0.5696], ["Ga", 0.1665, 0.6665, 0.5294], ["Ga", 0.3333, 0.9988, 0.5297], ["Ga", 0.1674, 0.1666, 0.5298], ["Ga", 0.3302, 0.4997, 0.5281], ["Ga", 0.5003, 0.8349, 0.5293], ["Ga", 0.4991, 0.3297, 0.5286], ["Ga", 0.6696, 0.6681, 0.528], ["Ga", 0.8346, 0.0018, 0.5296], ["Ga", 0.6646, 0.1664, 0.5294], ["Ga", 0.8346, 0.5006, 0.5304], ["Ga", 0.9992, 0.8337, 0.5301], ["Ga", 0.0001, 0.3334, 0.5294], ["N", 0.0, 0.5, 0.5158], ["N", 0.1667, 0.8333, 0.5158], ["N", 0.0, 0.0, 0.5158], ["N", 0.1667, 0.3333, 0.5158], ["N", 0.3333, 0.6667, 0.5158], ["N", 0.3333, 0.1667, 0.5158], ["N", 0.5, 0.5, 0.5158], ["N", 0.6667, 0.8333, 0.5158], ["N", 0.5, 0.0, 0.5158], ["N", 0.6667, 0.3333, 0.5158], ["N", 0.8333, 0.6667, 0.5158], ["N", 0.8333, 0.1667, 0.5158], ["Ga", 0.0, 0.5, 0.4751], ["Ga", 0.1667, 0.8333, 0.4751], ["Ga", 0.0, 0.0, 0.4751], ["Ga", 0.1667, 0.3333, 0.4751], ["Ga", 0.3333, 0.6667, 0.4751], ["Ga", 0.3333, 0.1667, 0.4751], ["Ga", 0.5, 0.5, 0.4751], ["Ga", 0.6667, 0.8333, 0.4751], ["Ga", 0.5, 0.0, 0.4751], ["Ga", 0.6667, 0.3333, 0.4751], ["Ga", 0.8333, 0.6667, 0.4751], ["Ga", 0.8333, 0.1667, 0.4751], ["N", 0.1667, 0.6667, 0.4618], ["N", 0.3333, 1.0, 0.4618], ["N", 0.1667, 0.1667, 0.4618], ["N", 0.3333, 0.5, 0.4618], ["N", 0.5, 0.8333, 0.4618], ["N", 0.5, 0.3333, 0.4618], ["N", 0.6667, 0.6667, 0.4618], ["N", 0.8333, 1.0, 0.4618], ["N", 0.6667, 0.1667, 0.4618], ["N", 0.8333, 0.5, 0.4618], ["N", 0.0, 0.8333, 0.4618], ["N", 1.0, 0.3333, 0.4618], ["Ga", 0.1667, 0.6667, 0.4212], ["Ga", 0.3333, 1.0, 0.4212], ["Ga", 0.1667, 0.1667, 0.4212], ["Ga", 0.3333, 0.5, 0.4212], ["Ga", 0.5, 0.8333, 0.4212], ["Ga", 0.5, 0.3333, 0.4212], ["Ga", 0.6667, 0.6667, 0.4212], ["Ga", 0.8333, 1.0, 0.4212], ["Ga", 0.6667, 0.1667, 0.4212], ["Ga", 0.8333, 0.5, 0.4212], ["Ga", 0.0, 0.8333, 0.4212], ["Ga", 1.0, 0.3333, 0.4212], ["N", 0.0, 0.5, 0.4079], ["N", 0.1667, 0.8333, 0.4079], ["N", 0.0, 0.0, 0.4079], ["N", 0.1667, 0.3333, 0.4079], ["N", 0.3333, 0.6667, 0.4079], ["N", 0.3333, 0.1667, 0.4079], ["N", 0.5, 0.5, 0.4079], ["N", 0.6667, 0.8333, 0.4079], ["N", 0.5, 0.0, 0.4079], ["N", 0.6667, 0.3333, 0.4079], ["N", 0.8333, 0.6667, 0.4079], ["N", 0.8333, 0.1667, 0.4079], ["Ga", 0.0, 0.5, 0.3672], ["Ga", 0.1667, 0.8333, 0.3672], ["Ga", 0.0, 0.0, 0.3672], ["Ga", 0.1667, 0.3333, 0.3672], ["Ga", 0.3333, 0.6667, 0.3672], ["Ga", 0.3333, 0.1667, 0.3672], ["Ga", 0.5, 0.5, 0.3672], ["Ga", 0.6667, 0.8333, 0.3672], ["Ga", 0.5, 0.0, 0.3672], ["Ga", 0.6667, 0.3333, 0.3672], ["Ga", 0.8333, 0.6667, 0.3672], ["Ga", 0.8333, 0.1667, 0.3672], ["N", 0.1667, 0.6667, 0.3539], ["N", 0.3333, 1.0, 0.3539], ["N", 0.1667, 0.1667, 0.3539], ["N", 0.3333, 0.5, 0.3539], ["N", 0.5, 0.8333, 0.3539], ["N", 0.5, 0.3333, 0.3539], ["N", 0.6667, 0.6667, 0.3539], ["N", 0.8333, 1.0, 0.3539], ["N", 0.6667, 0.1667, 0.3539], ["N", 0.8333, 0.5, 0.3539], ["N", 0.0, 0.8333, 0.3539], ["N", 1.0, 0.3333, 0.3539], ["H", 0.3333, 1.0, 0.3327], ["H", 0.1667, 0.1667, 0.3327], ["H", 0.3333, 0.5, 0.3327], ["H", 0.5, 0.8333, 0.3327], ["H", 0.6667, 0.6667, 0.3327], ["H", 0.6667, 0.1667, 0.3327], ["H", 0.8333, 0.5, 0.3327], ["H", 0.0, 0.8333, 0.3327], ["H", 1.0, 0.3333, 0.3327], ["Ga", 0.985, 0.4819, 0.9974], ["Ga", 0.1705, 0.8325, 0.0062], ["Ga", 0.0001, 0.0064, 0.0077], ["Ga", 0.1738, 0.3446, 0.9985], ["Ga", 0.3297, 0.6774, 0.9999], ["Ga", 0.3271, 0.1538, 0.9991], ["Ga", 0.4952, 0.4999, 0.0], ["Ga", 0.6639, 0.8226, 0.999], ["Ga", 0.5183, 0.0093, 0.9973], ["Ga", 0.6625, 0.3447, 0.9997], ["Ga", 0.8426, 0.6695, 0.9991], ["Ga", 0.8409, 0.1641, 0.9968], ["N", 0.153, 0.6572, 0.0134], ["N", 0.3426, 0.9963, 0.0134], ["N", 0.1693, 0.1727, 0.0131], ["N", 0.3337, 0.5107, 0.0137], ["N", 0.5048, 0.8381, 0.0127], ["N", 0.4879, 0.3271, 0.0134], ["N", 0.6712, 0.6613, 0.0133], ["N", 0.8274, 0.9938, 0.0139], ["N", 0.6781, 0.1786, 0.0116], ["N", 0.8347, 0.5025, 0.0136], ["N", 0.0059, 0.8401, 0.0142], ["N", 0.0022, 0.3289, 0.0129], ["Ga", 0.1644, 0.6626, 0.0542], ["Ga", 0.3371, 0.0014, 0.0543], ["Ga", 0.1696, 0.1706, 0.0543], ["Ga", 0.3334, 0.5015, 0.0537], ["Ga", 0.5007, 0.8345, 0.0532], ["Ga", 0.4989, 0.3331, 0.0536], ["Ga", 0.6671, 0.6657, 0.0535], ["Ga", 0.8297, 0.9995, 0.0545], ["Ga", 0.669, 0.169, 0.0526], ["Ga", 0.8339, 0.5, 0.0536], ["Ga", 0.999, 0.8322, 0.0554], ["Ga", 0.0001, 0.3325, 0.0531], ["N", 0.0, 0.5, 0.0673], ["N", 0.1667, 0.8333, 0.0673], ["N", 0.0, 0.0, 0.0673], ["N", 0.1667, 0.3333, 0.0673], ["N", 0.3333, 0.6667, 0.0673], ["N", 0.3333, 0.1667, 0.0673], ["N", 0.5, 0.5, 0.0673], ["N", 0.6667, 0.8333, 0.0673], ["N", 0.5, 0.0, 0.0673], ["N", 0.6667, 0.3333, 0.0673], ["N", 0.8333, 0.6667, 0.0673], ["N", 0.8333, 0.1667, 0.0673], ["Ga", 0.0, 0.5, 0.1079], ["Ga", 0.1667, 0.8333, 0.1079], ["Ga", 0.0, 0.0, 0.1079], ["Ga", 0.1667, 0.3333, 0.1079], ["Ga", 0.3333, 0.6667, 0.1079], ["Ga", 0.3333, 0.1667, 0.1079], ["Ga", 0.5, 0.5, 0.1079], ["Ga", 0.6667, 0.8333, 0.1079], ["Ga", 0.5, 0.0, 0.1079], ["Ga", 0.6667, 0.3333, 0.1079], ["Ga", 0.8333, 0.6667, 0.1079], ["Ga", 0.8333, 0.1667, 0.1079], ["N", 0.1667, 0.6667, 0.1213], ["N", 0.3333, 1.0, 0.1213], ["N", 0.1667, 0.1667, 0.1213], ["N", 0.3333, 0.5, 0.1213], ["N", 0.5, 0.8333, 0.1213], ["N", 0.5, 0.3333, 0.1213], ["N", 0.6667, 0.6667, 0.1213], ["N", 0.8333, 1.0, 0.1213], ["N", 0.6667, 0.1667, 0.1213], ["N", 0.8333, 0.5, 0.1213], ["N", 0.0, 0.8333, 0.1213], ["N", 1.0, 0.3333, 0.1213], ["Ga", 0.1667, 0.6667, 0.1619], ["Ga", 0.3333, 1.0, 0.1619], ["Ga", 0.1667, 0.1667, 0.1619], ["Ga", 0.3333, 0.5, 0.1619], ["Ga", 0.5, 0.8333, 0.1619], ["Ga", 0.5, 0.3333, 0.1619], ["Ga", 0.6667, 0.6667, 0.1619], ["Ga", 0.8333, 1.0, 0.1619], ["Ga", 0.6667, 0.1667, 0.1619], ["Ga", 0.8333, 0.5, 0.1619], ["Ga", 0.0, 0.8333, 0.1619], ["Ga", 1.0, 0.3333, 0.1619], ["N", 0.0, 0.5, 0.1752], ["N", 0.1667, 0.8333, 0.1752], ["N", 0.0, 0.0, 0.1752], ["N", 0.1667, 0.3333, 0.1752], ["N", 0.3333, 0.6667, 0.1752], ["N", 0.3333, 0.1667, 0.1752], ["N", 0.5, 0.5, 0.1752], ["N", 0.6667, 0.8333, 0.1752], ["N", 0.5, 0.0, 0.1752], ["N", 0.6667, 0.3333, 0.1752], ["N", 0.8333, 0.6667, 0.1752], ["N", 0.8333, 0.1667, 0.1752], ["Ga", 0.0, 0.5, 0.2159], ["Ga", 0.1667, 0.8333, 0.2159], ["Ga", 0.0, 0.0, 0.2159], ["Ga", 0.1667, 0.3333, 0.2159], ["Ga", 0.3333, 0.6667, 0.2159], ["Ga", 0.3333, 0.1667, 0.2159], ["Ga", 0.5, 0.5, 0.2159], ["Ga", 0.6667, 0.8333, 0.2159], ["Ga", 0.5, 0.0, 0.2159], ["Ga", 0.6667, 0.3333, 0.2159], ["Ga", 0.8333, 0.6667, 0.2159], ["Ga", 0.8333, 0.1667, 0.2159], ["N", 0.1667, 0.6667, 0.2292], ["N", 0.3333, 1.0, 0.2292], ["N", 0.1667, 0.1667, 0.2292], ["N", 0.3333, 0.5, 0.2292], ["N", 0.5, 0.8333, 0.2292], ["N", 0.5, 0.3333, 0.2292], ["N", 0.6667, 0.6667, 0.2292], ["N", 0.8333, 1.0, 0.2292], ["N", 0.6667, 0.1667, 0.2292], ["N", 0.8333, 0.5, 0.2292], ["N", 0.0, 0.8333, 0.2292], ["N", 1.0, 0.3333, 0.2292], ["H", 0.3333, 1.0, 0.2504], ["H", 0.1667, 0.1667, 0.2504], ["H", 0.3333, 0.5, 0.2504], ["H", 0.5, 0.8333, 0.2504], ["H", 0.6667, 0.6667, 0.2504], ["H", 0.6667, 0.1667, 0.2504], ["H", 0.8333, 0.5, 0.2504], ["H", 0.0, 0.8333, 0.2504], ["H", 1.0, 0.3333, 0.2504], ["Ca", 0.6863, 0.9563, 0.9339], ["Y", 0.1654, 0.696, 0.7056], ["O", 0.6629, 0.7948, 0.9619], ["Y", 0.2905, 0.9415, 0.6494], ["O", 0.353, 0.7696, 0.6738], ["O", 0.4959, 0.5226, 0.9094], ["O", 0.6661, 0.4485, 0.6818], ["O", 0.1302, 0.85, 0.9146], ["Y", 0.6511, 0.2059, 0.6461], ["Y", 0.1637, 0.8884, 0.827], ["O", 0.2806, 0.5988, 0.732], ["O", 0.0128, 0.0373, 0.6219], ["O", 0.5014, 0.7183, 0.7812], ["O", 0.1789, 0.3403, 0.6221], ["O", 0.8434, 0.0062, 0.7876], ["O", 0.7082, 0.1861, 0.6895], ["Ca", 0.5114, 0.854, 0.819], ["O", 0.501, 0.9961, 0.6255], ["O", 0.7674, 0.6747, 0.7662], ["O", 0.3516, 0.1165, 0.6826], ["Ca", 0.0008, 0.5379, 0.814], ["O", 0.124, 0.1521, 0.9168], ["O", 0.4746, 0.9886, 0.7843], ["Y", 0.6889, 0.2746, 0.936], ["Y", 0.0237, 0.2851, 0.9316], ["O", 0.2916, 0.8911, 0.7328], ["O", 0.2558, 0.2672, 0.736], ["O", 0.7904, 0.8011, 0.9101], ["O", 0.3128, 0.932, 0.8632], ["O", 0.7816, 0.4796, 0.9082], ["Ca", 0.4735, 0.6679, 0.7036], ["O", 0.5458, 0.5308, 0.7296], ["Y", 0.3444, 0.0741, 0.7661], ["O", 0.3332, 0.1274, 0.6222], ["Y", 0.2186, 0.525, 0.6462], ["Ca", 0.868, 0.3796, 0.7118], ["O", 0.4526, 0.8061, 0.9103], ["O", 0.3042, 0.7239, 0.9642], ["O", 0.0663, 0.4893, 0.6828], ["O", 0.0932, 0.8155, 0.6782], ["O", 0.7822, 0.4314, 0.7933], ["Ca", 0.9804, 0.6303, 0.6458], ["O", 0.0539, 0.9672, 0.8553], ["O", 0.9373, 0.4224, 0.9607], ["O", 0.1981, 0.3712, 0.9606], ["O", 0.4959, 0.4151, 0.7913], ["Y", 0.919, 0.1121, 0.8278], ["O", 0.8755, 0.1253, 0.9611], ["Ca", 0.7186, 0.5965, 0.8137], ["Y", 0.6461, 0.4375, 0.7617], ["Y", 0.0428, 0.1368, 0.7622], ["O", 0.5636, 0.0506, 0.9597], ["O", 0.3576, 0.4306, 0.6737], ["O", 0.6374, 0.3626, 0.6217], ["Y", 0.8774, 0.3875, 0.874], ["Y", 0.3568, 0.7822, 0.7629], ["O", 0.9476, 0.6099, 0.7284], ["O", 0.0322, 0.6123, 0.8612], ["Ca", 0.9014, 0.738, 0.8747], ["Y", 0.3543, 0.5986, 0.9366], ["Ca", 0.5727, 0.7098, 0.8796], ["O", 0.2778, 0.0893, 0.9635], ["O", 0.8174, 0.2209, 0.9069], ["Y", 0.8159, 0.0474, 0.7031], ["Y", 0.4462, 0.3271, 0.7052], ["O", 0.8943, 0.7065, 0.962], ["O", 0.11, 0.2376, 0.8016], ["O", 0.3565, 0.2659, 0.8655], ["O", 0.6735, 0.7972, 0.6176], ["O", 0.9483, 0.2316, 0.7314], ["O", 0.0469, 0.1402, 0.6822], ["O", 0.2859, 0.0826, 0.8073], ["O", 0.376, 0.6703, 0.6196], ["Ca", 0.9524, 0.183, 0.6419], ["O", 0.4741, 0.5125, 0.963], ["Ca", 0.998, 0.9276, 0.9365], ["Y", 0.7066, 0.8362, 0.7597], ["O", 0.0423, 0.5025, 0.6218], ["Ca", 0.3508, 0.9465, 0.9387], ["Ca", 0.3151, 0.2818, 0.8213], ["O", 0.689, 0.0286, 0.841], ["Ca", 0.8553, 0.8625, 0.6465], ["O", 0.9182, 0.3108, 0.8344], ["Ca", 0.5512, 0.0683, 0.8745], ["Ca", 0.3774, 0.4864, 0.7628], ["Ca", 0.1511, 0.3529, 0.7073], ["Ca", 0.5096, 0.044, 0.7135], ["O", 0.4864, 0.182, 0.911], ["O", 0.5995, 0.8949, 0.7258], ["O", 0.3988, 0.7038, 0.8527], ["Y", 0.5518, 0.839, 0.6454], ["O", 0.8701, 0.9004, 0.7237], ["Y", 0.222, 0.0696, 0.8851], ["O", 0.665, 0.2925, 0.8573], ["Y", 0.9949, 0.7515, 0.7668], ["Y", 0.5657, 0.3976, 0.8805], ["Y", 0.6809, 0.6165, 0.9402], ["Ca", 0.0075, 0.6133, 0.9336], ["Ca", 0.6923, 0.2198, 0.8148], ["O", 0.9513, 0.7304, 0.813], ["O", 0.1512, 0.522, 0.9122], ["Ca", 0.3471, 0.2912, 0.9397], ["O", 0.8011, 0.2099, 0.6184], ["O", 0.6776, 0.6016, 0.8581], ["Y", 0.2547, 0.7158, 0.8792], ["O", 0.757, 0.9977, 0.6601], ["O", 0.145, 0.804, 0.6204], ["O", 0.1745, 0.735, 0.7894], ["O", 0.645, 0.3963, 0.964], ["O", 0.6497, 0.705, 0.6728], ["Ca", 0.7716, 0.6611, 0.7093], ["Y", 0.6094, 0.5264, 0.6467], ["Ca", 0.1162, 0.996, 0.7077], ["O", 0.8166, 0.6568, 0.6245], ["O", 0.5241, 0.2359, 0.7386], ["O", 0.111, 0.9756, 0.7575], ["Ca", 0.2282, 0.2042, 0.6492]]}, "definitions": "The barrier for holes is the channel's valence edge less the insulator's, and that for electrons is the insulator's conduction edge less the channel's. By our own rule, the glass's valence edge passes over one filled level for every 20 anions, which in oxides usually puts it 0.2 to 0.7 eV under the highest, and with nitrogen can put it further. Its conduction edge passes over up to as many empty levels that are spread over fewer than ten atoms.", "run_times": ["r²SCAN and HSE06 on the channel's crystal (4 atoms): 11 s on 16 vCPUs (Intel Xeon).", "melt, quench and vibrations of the glass with PET-MAD, 6 runs (108 atoms): 1,524 to 2,472 s each on 4 vCPUs (AMD EPYC).", "r²SCAN relaxation of the glass in the DFT code, 6 runs (108 atoms): 68 to 1,044 s each on 16 vCPUs (AMD EPYC, Intel Xeon).", "levels of the glass in the DFT code, once with HSE06 and twice with dielectric-dependent PBE0, 6 runs (108 atoms): 237 to 652 s each on 16 vCPUs (AMD EPYC, Intel Xeon).", "melt and quench of the insulator on the channel with PET-MAD, 10 runs (285 atoms): 1,079 to 2,873 s each on 16 vCPUs (AMD EPYC, Intel Xeon).", "r²SCAN relaxation of the stack in the DFT code, 10 runs (375 atoms): 447 to 1,017 s each on 16 vCPUs (AMD EPYC, Intel Xeon)."]}